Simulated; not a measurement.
{"film": "amorphous In–Ga–Zn oxide (In:Ga:Zn = 3:1:1)", "defect": "one added H", "series": "Added H atoms in amorphous In–Ga–Zn oxide (In:Ga:Zn = 3:1:1), from site to site", "method": "Plane-wave PAW DFT in our DFT code, at the one k-point (¼, ¼, ¼) and at the film's own fixed lattice. r²SCAN found the structures, with the middle of a smooth cutoff at 330 eV in the searches and then at 540 eV. HSE06, DD-PBE0 and HISS are single points at those structures, at 510 eV. DD-PBE0 has 1/ε∞ = 0.26 of exact exchange, by the film's calculated ε∞, and HISS is a double range-separated hybrid. An even number of electrons was relaxed without spin, and then tested for a lower magnetic state in r²SCAN, but in the hybrids only at saddles with a narrow gap. \"HSE06, relaxed\" is no single point, but has each structure converged again in HSE06. At each charge DFT relaxed starting structures about the site, and for a full shell that stayed there a learned potential proposed more. The lowest form at the site was taken, which needn't be the lowest in the cell. Where hops were searched, it then settled, step by step, into any lower minimum that it reaches with its electrons kept, either over less than 0.2 eV or, if that minimum is no hop away, by a way no higher than its lowest hop. Values are for the settled form unless they say otherwise. H was searched throughout one sphere, of radius 3.5 Å about an O, so its forms lie at different places. At +1 it's a hydroxyl. At −1 it was searched as H⁻ on metal, and separately as a hydroxyl beside two electrons that metals trap within 4.2 Å of the H, and a level takes the lower of those in each method unless it says otherwise. That second search mostly began by drawing two metals together as the O between them made way. It had no learned potential, hops or settling, so how fast its form arises is unknown, and charge 0 wasn't started from it. A formation energy has the Fermi level at the conduction edge, counts O from ½O₂ and H from ½H₂ at rest, and has Kumagai and Oba's correction for a charge's images. A level (q/q′) is the Fermi level at which those charges tie. Levels are counted from the same method's conduction edge in the perfect cell, with its atoms at rest, so a negative one is in the gap and a positive one in the band. That edge is at Γ, from a 2×2×2 mesh. Electrons that spread over more than a quarter of the atoms are the band's, and give no value. Atoms' shares and charges, lengths and harmonic wavenumbers are r²SCAN's. A free energy adds the ideal gas and three modes for each atom that comes or goes, and no other change in the film's vibrations or edges. To see whether the glass itself had relaxed, each full shell's form was undone, with any missing O put back in the best of up to 25 holes. A form one hop away wasn't, and may include such a gain. It's the end of one of the lowest few hops, and others may end lower. In, Ga and Zn count as bonded to O within 2.65, 2.35 and 2.5 Å, and to H within 2.45, 2.2 and 2.25. A bond to O is broken or made if it passes that by 0.15 Å on both sides. Coordinates are in Å from the O, the vacant site, the H or the middle of two H.", "film's_making": "The film is modelled by 8 cubic, periodic and stoichiometric cells of 168 atoms, with no surface and no hydrogen of their own. A learned potential cooled each from a melt, at 10 K/ps from 1,900 to 700 K, at no pressure. r²SCAN relaxed the cells to zero pressure, though a cube keeps a shear stress of about 1 GPa, and aged them: it put a vacancy (neutral, and +2) or a proton at each O, or a hydride beside each metal atom, relaxed, undid that and relaxed again, and kept any form that was over 0.04 eV lower with no O–O or metal–metal bond. A wider search can still find lower ones. A sputtered or ALD film isn't made so, and its structure may differ.", "known_errors": "At 34 sites r²SCAN's search was repeated with twice the effort and another seed. Of their 60 forms, 49 kept their energy within 0.05 eV. Seven came out lower, by up to 0.4 eV (about 30% of r²SCAN's gap), and four higher, by up to 0.75. Forms in five compositions were relaxed again in cells eight times as large, in r²SCAN at the lower cutoff and with no new search. Some bare vacancies then gave their electrons to the band, and fell by 0.4 to 1.5 eV (30% of r²SCAN's gap or more), so the small cell can hold forms that a film wouldn't. They were all three neutral ones whose filled level lay within 0.3 eV of the conduction edge, three of 13 from there to 0.7, and seven of nine at +1 within 0.6, but none of 13 deeper forms. With electrons kept at the defect, 39 levels moved by 0.05 eV (root mean square; 4% of that gap), and 81 formation energies by 0.06, but 20 others, in which more than five atoms move over 0.5 Å, by 0.18 (15%). At the same structures, 16 r²SCAN levels differed in VASP by 0.04 eV, and 40 formation energies by 0.07 (root mean squares; 3 and 5% of the gap). From each method's conduction edge, 29 levels lay on average 0.57 eV higher in r²SCAN than in the RPA with G₀W₀'s edge, and 0.40 higher in HSE06 (19 and 14% of G₀W₀'s gap). DD-PBE0's and HISS's differed from the RPA's by 2 and 5% of it (root mean squares), though their gaps are 17% wider. Those tests were made before the hydroxyl was searched at −1. With about twice the starts its energy stayed within 0.05 eV at 17 of 24 sites, fell at six, by up to 0.3 eV (about 25% of r²SCAN's gap), and rose at one, by 0.4. A site then also starts from the whole cell's other minima, which lowered about one in eight, by a median of 0.3 eV and up to 1.2. Others may be missed by as much. In cells eight times as large, 20 forms with two electrons trapped beside one H were relaxed again too. Five of the nine whose filled level lay over r²SCAN's conduction edge or within 0.3 eV of it gave them to the band, but none of 11 deeper ones. With their electrons kept, their levels moved by 0.05 eV (root mean square; 3% of r²SCAN's gap). With the hydroxyl, 13 r²SCAN levels differed in VASP by 0.02 eV (2% of the gap), and 11 lay on average 0.57 eV over the RPA's, HSE06's 0.36 over, DD-PBE0's 0.04 under and HISS's 0.06 over (19, 12, 1 and 2% of G₀W₀'s gap). The correction for images puts its whole charge at the H, which by a model of two point charges lowers its level by about 0.02 eV.", "lab_check": "We found no measured thermodynamic level or formation energy of this defect in an amorphous film, so those and their trends with composition are unchecked. r²SCAN and HSE06 make H a shallow donor in crystalline ZnO, In₂O₃ and β-Ga₂O₃, as H or muonium is observed to be, while DD-PBE0 and HISS put its (+1/−1) level 0.3 eV under β-Ga₂O₃'s conduction edge. In dense amorphous InGaZnO₄ each method makes the lowest H⁺ stabler than the lowest H⁻ up to the conduction edge, in all eight cells, and in HSE06 no neutral atom was stable at any of 58 sites, as measured carriers and muons imply. A hydroxyl beside two trapped electrons, which was searched after that check, is stabler than the cell's lowest H⁺ at the edge in one of them in DD-PBE0 and HISS, and in none in r²SCAN or HSE06. With no bar set, H⁻'s filled level there (at the 50 or so sites where it stood out from the valence band) was on average 27% shallower in HSE06 than a measured state that grows with H but may be OH's, and 3 to 6% deeper in HISS and DD-PBE0. Five of hydrogen's harmonic wavenumbers in crystalline ZnO and In₂O₃ were 5.3% from measured ones in r²SCAN (root mean square, with the stretches' anharmonicity taken out), which just misses our bar of 5%. HSE06's gap of amorphous InGaZnO₄ is 21% under measured ones, and DD-PBE0's and HISS's are 8 to 9% over.", "cell": {"atoms": "In42 Ga14 Zn14 O98", "side_Å": 12.97, "film's_density_g/cm³": 6.27}, "site": "cell 8, site 123, an O that was chosen at random, apart from its cell's others", "cell's_gap_eV": {"r²SCAN": 0.95, "HSE06": 2.0, "DD-PBE0": 2.79, "HISS": 2.9, "HSE06, relaxed": 2.06}, "calculated_static_permittivity_in_the_correction": 13.9, "charges": [{"charge": "+1", "starting_structures": "59, of which 11 went to another place or bonding", "hydrogen_is": "a hydroxyl", "hydrogen": [{"nearest_O_Å": 0.967, "next_O_Å": 2.41, "between_those_O_Å": 2.92, "nearest_O's_metals": "In at 2.27 Å (5 O), In at 2.28 Å (5 O), In at 2.29 Å (6 O)", "Bader_charge_e": 0.55}], "from_the_chosen_site_Å": 3.54, "film's_change": {"furthest_move": "In by 0.20 Å"}, "atoms_within_3.5_Å_xyz": "H 0.00 0.00 0.00; O 0.67 0.23 0.65; O 0.05 1.46 -1.91; In 1.69 1.69 -0.76; Ga -0.05 -0.23 -2.56; O -2.05 1.39 0.78; In -0.29 1.93 1.80; In 0.34 -1.38 2.24; In -2.66 -0.60 -0.04; O -1.55 -1.11 -1.97; O -1.71 -1.28 1.74; O 1.56 -1.03 -2.08; O 0.11 0.49 3.33; O 1.38 3.04 0.81", "H's_wavenumbers_cm⁻¹": [3726, 836, 631], "formation_energy_eV": {"r²SCAN": -1.06, "HSE06": -0.95, "DD-PBE0": -0.62, "HISS": -0.66, "HSE06, relaxed": -0.91}, "of_which_the_images'_correction_in_r²SCAN_eV": 0.1, "a_lower_form_one_hop_away": {"hop": "the proton moves to another O", "barrier_in_r²SCAN_eV": 0.4, "formation_energy_eV": {"r²SCAN": -1.39, "HSE06": -1.26, "DD-PBE0": -0.93, "HISS": -0.97, "HSE06, relaxed": -1.22}}}, {"charge": "0", "searched_without": "any start from the hydroxyl beside trapped electrons, which with one electron may be a form too, and the lowest", "starting_structures": "2, of which 1 trapped their charge elsewhere in the film and 1 gave electrons to the conduction band", "no_form": "r²SCAN found none here, and the hybrids weren't tried."}, {"charge": "−1", "searched_as": "H⁻ on metal", "starting_structures": "45, of which 5 went to another place or bonding and 13 gave electrons to the conduction band", "hydrogen_is": "H on metal", "hydrogen": [{"nearest_O_Å": 2.469, "its_metals": "Ga at 1.76 Å (5 O), In at 1.88 Å (4 O)", "Bader_charge_e": -0.45}], "from_the_chosen_site_Å": 2.56, "film's_change": {"furthest_move": "O by 0.71 Å", "move_over_0.5_Å": "3 O", "bonds_broken": "2 In–O", "bonds_made": "1 In–O"}, "atoms_within_3.5_Å_xyz": "H 0.00 0.00 0.00; Ga 1.13 0.78 1.10; In 0.15 -1.49 -1.14; O 2.40 -0.52 0.29; O -0.43 1.83 1.65; O -0.92 -2.39 0.47; O 1.31 2.20 -0.54; O 0.18 0.07 -2.72; O -2.46 -0.20 -1.45; O 1.11 -0.49 2.61; Zn -0.51 2.91 0.00; O -3.08 0.07 1.21; In -0.29 -2.31 2.44; In 1.77 1.44 -2.50; In -2.96 -1.77 -0.01; In -1.89 0.80 2.79", "H's_wavenumbers_cm⁻¹": [1478, 1008, 731], "highest_filled_Kohn–Sham_level_with_over_8%_on_H,_where_near_or_over_the_valence_edge_eV": {"r²SCAN": -1.01, "HSE06": -1.86, "DD-PBE0": -2.62, "HISS": -2.67, "HSE06, relaxed": -1.82}, "formation_energy_eV": {"r²SCAN": 1.59, "HSE06": 1.46, "DD-PBE0": 1.12, "HISS": 1.09, "HSE06, relaxed": 1.41}, "of_which_the_images'_correction_in_r²SCAN_eV": 0.12, "to_add_for_a_free_energy_eV": {"for its H, against 0.05 bar of H₂": {"100 °C": 0.32}}}, {"charge": "−1", "searched_as": "a hydroxyl beside two trapped electrons", "starting_structures": "97, of which 74 gave electrons to the conduction band, 2 trapped their charge elsewhere in the film and 5 went to another place or bonding", "hydrogen_is": "a hydroxyl", "hydrogen": [{"nearest_O_Å": 0.986, "next_O_Å": 1.82, "between_those_O_Å": 2.8, "nearest_O's_metals": "In at 2.17 Å (6 O), In at 2.23 Å (5 O)", "Bader_charge_e": 0.6}], "trapped_electrons": "weren't traced to particular atoms", "from_the_chosen_site_Å": 1.98, "film's_change": {"furthest_move": "O by 2.88 Å", "move_over_0.5_Å": "5 O and 1 In", "bonds_broken": "5 In–O and 2 Ga–O", "bonds_made": "6 In–O and 2 Zn–O"}, "atoms_within_3.5_Å_xyz": "H 0.00 0.00 0.00; O -0.96 -0.05 0.20; O 1.74 0.02 -0.53; In 2.10 -1.50 0.73; In -1.40 -1.49 1.76; In -0.38 1.98 -1.84; In -1.80 1.76 1.21; O -0.29 2.89 0.13; O 0.73 -1.68 2.27; O -0.10 -1.28 -2.63; Ga -1.58 -0.16 -2.69; In 1.74 -0.21 -2.75; O 1.01 -3.10 -0.27; O -1.62 0.40 2.85; O 1.72 1.91 -2.18", "H's_wavenumbers_cm⁻¹": [3293, 1111, 814], "trapped_electrons'_Kohn–Sham_level_eV": {"DD-PBE0": -2.46, "HISS": -2.42, "HSE06, relaxed": -1.76}, "formation_energy_eV": {"r²SCAN": 1.15, "HSE06": 0.93, "DD-PBE0": 0.58, "HISS": 0.64, "HSE06, relaxed": 0.88}, "of_which_the_images'_correction_in_r²SCAN_eV": 0.07, "relaxed_at_+1,_in_r²SCAN_at_the_lower_cutoff": {"over_the_form_given_at_+1_eV": 1.07, "film's_furthest_atom_from_its_first_place_Å": 1.58}}], "level_(+1/−1)_from_the_conduction_edge_eV": {"r²SCAN": 1.11, "HSE06": 0.94, "DD-PBE0": 0.6, "HISS": 0.65, "HSE06, relaxed": 0.9}, "that_level_with_each_form_at_−1_eV": {"searched as H⁻ on metal": {"r²SCAN": 1.33, "HSE06": 1.21, "DD-PBE0": 0.87, "HISS": 0.87, "HSE06, relaxed": 1.16}, "searched as a hydroxyl beside two trapped electrons": {"r²SCAN": 1.11, "HSE06": 0.94, "DD-PBE0": 0.6, "HISS": 0.65, "HSE06, relaxed": 0.9}}, "that_level_with_the_lower_forms_one_hop_away_eV": {"r²SCAN": 1.27, "HSE06": 1.09, "DD-PBE0": 0.76, "HISS": 0.8, "HSE06, relaxed": 1.05}, "stable_charge_at_the_conduction_edge,_before_any_hop": {"r²SCAN": "+1", "HSE06": "+1", "DD-PBE0": "+1", "HISS": "+1", "HSE06, relaxed": "+1"}, "those_methods_agree_on_it": true, "notes": ["At charge +1, it settled outside the places or the bonding that were searched, and the values are for where it went.", "In the second form at −1, the film doesn't go back once the defect is undone, but in r²SCAN stays 1.69 eV over where it began."], "note_on_the_runs": "A run of rough relaxations has up to four, with the time of all and the steps of the longest.", "run_times": ["rough r²SCAN relaxations of a search, in our DFT code, 33 runs (168 to 169 atoms): 55 to 593 s each on 8 vCPUs (AMD EPYC).", "relaxations with a learned potential, and not DFT, 2 runs (169 atoms): 6 to 7 s each on one shared H100.", "r²SCAN relaxation and single point, in our DFT code, 5 runs (168 to 169 atoms): 258 to 346 s each on 8 vCPUs (AMD EPYC, Intel Xeon).", "single points in HSE06, DD-PBE0, HISS, with the search for lower states, in our DFT code, 3 runs (168 to 169 atoms): 39 to 57 s each on one H200.", "HSE06 relaxation and single point, in our DFT code, 3 runs (168 to 169 atoms): 22 to 23 s each on one H200.", "r²SCAN force constants by finite differences, in our DFT code, 3 runs (169 atoms): 249 to 505 s each on 8 vCPUs (AMD EPYC).", "the molecule H₂ in each method, in our DFT code (2 atoms): 46 s on one H200.", "rough r²SCAN relaxations of a search, in our DFT code, 27 runs (168 to 169 atoms): 255 to 2,032 s each on 4 vCPUs (AMD EPYC, Intel Xeon).", "single points in HSE06, DD-PBE0, HISS, with the search for lower states, in our DFT code (169 atoms): 47 s on one H100.", "HSE06 relaxation and single point, in our DFT code (169 atoms): 25 s on one H100.", "single points in r²SCAN, HSE06, DD-PBE0, HISS, with the search for lower states, in our DFT code (168 atoms): 119 s on one H200.", "single points in HSE06, with the search for lower states, in our DFT code (168 atoms): 42 s on one H200."]}